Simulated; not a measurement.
{"material": "HfO2, as a (001) film at +1% biaxial strain", "series": ["Fluorite oxides, in a cell of 32 formula units, as a (001) film at +1% strain: the host changes", "HfO2, in a cell of 32 formula units, as a (001) film: the strain changes", "HfO2, in a cell of 32 formula units, as a film at +1% strain: the film's plane changes"], "method": "Plane-wave PAW DFT in our DFT code, with static nuclei, in a neutral periodic cell of 32 formula units, Hf32O64. Structures were searched with the learned potential PET-MAD, which also proposed the steps, and relaxed on r²SCAN+rVV10's forces at the k-point (¼, ¼, ¼). Values in r²SCAN, PBEsol and LDA are each relaxed again in that functional, on its own lattice, and HSE06's are single points on the r²SCAN+rVV10 structures. Energies, gaps and charges are taken on four k-points that include Γ, after a search for lower electronic states, which also tries spin in the main method, and in the others if the gap is narrow. A gap is between the last filled and the first empty level there, a defect's included. The smooth cutoff is centred at 570 eV, or 510 eV in HSE06. The film is a bulk cell with no surfaces, whose plane is held at this strain from the same composition's stress-free polar phase (positive is tensile). It can stretch and shear out of that plane. The polar phase's long axis is a, its polar and spacer layers alternate along b, and its polar axis is c. Space groups are those of the pure oxides. Each phase was tested for a plateau by relaxing its atoms further, towards 0.001 eV/Å, and then its cell if they moved, and any fall of over 0.5 meV per formula unit was kept. The RPA (with screening to 400 eV) and G₀W₀ are single points on r²SCAN's orbitals, with the r²SCAN+rVV10 structures folded back to their small cells (4×4×4 k-points for 12 atoms). Coordinations are Hoppe's effective ones, with their weighted bond lengths. Each rival phase is clamped to the same plane, in the lowest of the orientations that fit it best. The polar phase has the film's named orientation, and is listed again in its own lowest one, which is the fair match for its rivals. Lattices are in the first one's axes. The other methods keep the main one's orientations, which needn't be their lowest, as the functionals differ in how far they favour a denser one. A phase that wasn't found may last in an orientation that fits less well. Two cells' levels are lined up by the mean electrostatic potential at their O atoms. There is no vibrational, surface or interface energy.", "known_errors": ["The checks against measurements give mean differences, for r²SCAN+rVV10 unless another method is named. Our marks were set beforehand. A value's is in brackets, and changes between compositions or stresses have to be within 50% of their size, with 80% going the right way.", "The polar phase's lattice constants, against measured ones of HfO2 with Ce, Y or Zr and of ZrO2: 0.6% off on 16 values (mark 1%). This met our marks.", "The HSE06 gap, against a film of Hf0.5Zr0.5O2: 6% too high on 1 value (mark 10%). This met our marks.", "The tetragonal phase's energy over the monoclinic's at 0 K, against the heats of that change in hot HfO2 and ZrO2: 28% too high on 2 values (mark 30%); the change is 98% off. This missed our marks.", "Whether the dopants with which one lab found a high remanent polarisation (Y, La, Sr, Ba, Nd, Sm and Er) favour polar over monoclinic HfO2, at 6.25%, more than those with a low one (Al, Ga, In, Mg, Co and Ni): 42 of 42 pairs go the right way. This met our marks. The order within either group wasn't tested.", "Which way HfO2's phases move with more Y, Sr, Ba, Mg or Ce, against experiment: 5 of 6 go the right way. This met our marks. The wrong one is Mg's.", "Other dopants weren't checked, nor the effects of vacancies or strain.", "VASP's r²SCAN+rVV10 differs by 6% on 23 energies (of 36 meV per formula unit on average).", "In undoped crystals, on 33 energies (of 47 meV per formula unit on average), the differences from the RPA are 6% for r²SCAN+rVV10, 33% for r²SCAN, 13% for PBEsol, 35% for LDA and 50% for HSE06.", "A doped cell's stress-free phases are searched twice, the second time harder. So a lower form may remain.", "Another quasi-random arrangement of the dopants changed 84 energies between phases by 24% on average, and 28 meV per formula unit at most."], "energy_over_the_polar_phase_meV_per_formula_unit": {"monoclinic (P2₁/c)": {"r²SCAN+rVV10": -42.3, "r²SCAN": -55.6, "PBEsol": -58.2, "LDA": -49.4, "HSE06": -60.8, "RPA@r²SCAN": -42.7, "methods_agree_on_the_sign": "yes"}, "antipolar orthorhombic (Pbca)": {"r²SCAN+rVV10": -22.5, "r²SCAN": -17.4, "PBEsol": -19.3, "LDA": -22.1, "HSE06": -12.9, "methods_agree_on_the_sign": "yes"}, "tetragonal (P4₂/nmc)": {"r²SCAN+rVV10": 86.4, "r²SCAN": 85.0, "PBEsol": 81.9, "LDA": 82.0, "HSE06": 83.4, "RPA@r²SCAN": 88.3, "methods_agree_on_the_sign": "yes"}, "non-polar orthorhombic (Pbcn)": {"r²SCAN+rVV10": 103.7, "r²SCAN": 60.9, "PBEsol": 97.1, "LDA": 154.4, "HSE06": 28.4, "RPA@r²SCAN": 98.4, "methods_agree_on_the_sign": "yes"}, "best-oriented polar": {"r²SCAN+rVV10": -5.0, "r²SCAN": -5.0, "PBEsol": -4.5, "LDA": -4.2, "HSE06": -2.7, "RPA@r²SCAN": -4.7, "methods_agree_on_the_sign": "yes"}}, "lowest_of_these": {"r²SCAN+rVV10": "monoclinic", "r²SCAN": "monoclinic", "PBEsol": "monoclinic", "LDA": "monoclinic", "HSE06": "monoclinic"}, "changes": {"from": "HfO2, as a (001) film at 0% biaxial strain", "the monoclinic (P2₁/c) phase's energy over that of the polar phase in the film's named orientation, in meV per formula unit": {"r²SCAN+rVV10": -3.4, "r²SCAN": -2.2, "PBEsol": -3.6, "LDA": -4.7, "HSE06": -2.7, "RPA@r²SCAN": -4.7, "methods_agree_on_the_sign": "yes"}, "the antipolar orthorhombic (Pbca) phase's energy over that of the polar phase in the film's named orientation, in meV per formula unit": {"r²SCAN+rVV10": -3.9, "r²SCAN": -3.0, "PBEsol": -3.6, "LDA": -4.2, "HSE06": -1.9, "methods_agree_on_the_sign": "too close to tell"}, "the tetragonal (P4₂/nmc) phase's energy over that of the polar phase in the film's named orientation, in meV per formula unit": {"r²SCAN+rVV10": 0.6, "r²SCAN": -0.9, "PBEsol": 1.7, "LDA": 5.2, "HSE06": 2.2, "RPA@r²SCAN": 5.3, "methods_agree_on_the_sign": "too close to tell"}, "the non-polar orthorhombic (Pbcn) phase's energy over that of the polar phase in the film's named orientation, in meV per formula unit": {"r²SCAN+rVV10": 20.7, "r²SCAN": 21.5, "PBEsol": 18.9, "LDA": 18.1, "HSE06": 21.0, "RPA@r²SCAN": 18.8, "methods_agree_on_the_sign": "yes"}, "the best-oriented polar phase's energy over that of the polar phase in the film's named orientation, in meV per formula unit": {"r²SCAN+rVV10": -5.0, "r²SCAN": -5.0, "PBEsol": -4.5, "LDA": -4.2, "HSE06": -2.7, "RPA@r²SCAN": -4.7, "methods_agree_on_the_sign": "yes"}, "the polar phase's gap, in eV": {"r²SCAN+rVV10": 0.0, "r²SCAN": 0.0, "PBEsol": 0.0, "LDA": -0.01, "HSE06": -0.01, "G₀W₀@r²SCAN": -0.02, "methods_agree_on_the_sign": "too close to tell"}, "the polar phase's last filled and first empty levels, in eV": {"HSE06": [-0.01, -0.02]}}, "phases": {"polar orthorhombic (Pca2₁)": {"search": "PET-MAD relaxed 1 start, of which 1 kept this phase, and r²SCAN+rVV10 refined 1.", "r²SCAN+rVV10": {"a_b_c_A": [5.283, 5.069, 5.014], "volume_per_cation_site_A3": 33.57, "by_element": {"Hf": {"coordination": 6.8, "bond_A": 2.139, "bader_charge_e": 2.73}, "O": {"coordination": 3.4, "bond_A": 2.138, "bader_charge_e": -1.37}}, "mean_anion_shifts_from_fluorite_A": {"tetragonal_along_a": 0.361, "polar_along_c": 0.277, "antipolar_along_c": 0.278}, "mean_stress_in_the_plane_GPa": 4.8}, "r²SCAN": {"a_b_c_A": [5.299, 5.08, 5.03]}, "PBEsol": {"a_b_c_A": [5.281, 5.068, 5.01]}, "LDA": {"a_b_c_A": [5.234, 5.027, 4.964]}, "gap_eV": {"r²SCAN+rVV10": 4.97, "r²SCAN": 4.98, "PBEsol": 4.38, "LDA": 4.36, "HSE06": 6.13, "G₀W₀@r²SCAN": 6.45}}, "monoclinic (P2₁/c)": {"search": "PET-MAD relaxed 6 starts, of which 6 kept this phase, and r²SCAN+rVV10 refined 4.", "r²SCAN+rVV10": {"a_b_c_A": [5.283, 5.069, 5.204], "angles_deg": [80.9, 90.0, 90.0], "volume_per_cation_site_A3": 34.41, "by_element": {"Hf": {"coordination": 6.8, "bond_A": 2.134, "bader_charge_e": 2.72}, "O": {"coordination": 3.5, "bond_A": 2.135, "bader_charge_e": -1.36}}, "mean_stress_in_the_plane_GPa": 3.8}, "r²SCAN": {"a_b_c_A": [5.299, 5.08, 5.238], "angles_deg": [80.8, 90.0, 90.0]}, "PBEsol": {"a_b_c_A": [5.281, 5.068, 5.221], "angles_deg": [80.6, 90.0, 90.0]}, "LDA": {"a_b_c_A": [5.234, 5.027, 5.165], "angles_deg": [80.7, 90.0, 90.0]}, "gap_eV": {"r²SCAN+rVV10": 4.65, "r²SCAN": 4.61, "PBEsol": 4.0, "LDA": 4.0, "HSE06": 5.77}, "last_filled_and_first_empty_levels'_shifts_from_the_polar_phase_eV": {"HSE06": [-0.03, -0.4]}}, "antipolar orthorhombic (Pbca)": {"search": "PET-MAD relaxed 2 starts, of which 2 kept this phase, and r²SCAN+rVV10 refined 2.", "r²SCAN+rVV10": {"a_b_c_A": [5.283, 5.069, 4.956], "volume_per_cation_site_A3": 33.18, "by_element": {"Hf": {"coordination": 6.9, "bond_A": 2.141, "bader_charge_e": 2.73}, "O": {"coordination": 3.5, "bond_A": 2.138, "bader_charge_e": -1.37}}, "mean_stress_in_the_plane_GPa": 3.8}, "r²SCAN": {"a_b_c_A": [5.299, 5.08, 4.97]}, "PBEsol": {"a_b_c_A": [5.281, 5.068, 4.955]}, "LDA": {"a_b_c_A": [5.234, 5.027, 4.913]}, "gap_eV": {"r²SCAN+rVV10": 4.86, "r²SCAN": 4.85, "PBEsol": 4.26, "LDA": 4.26, "HSE06": 6.03}, "last_filled_and_first_empty_levels'_shifts_from_the_polar_phase_eV": {"HSE06": [-0.13, -0.24]}}, "tetragonal (P4₂/nmc)": {"search": "PET-MAD relaxed 1 start, of which 1 kept this phase, and r²SCAN+rVV10 refined 1.", "r²SCAN+rVV10": {"a_b_c_A": [5.283, 5.069, 5.025], "volume_per_cation_site_A3": 33.64, "by_element": {"Hf": {"coordination": 6.2, "bond_A": 2.13, "bader_charge_e": 2.74}, "O": {"coordination": 3.1, "bond_A": 2.13, "bader_charge_e": -1.37}}, "mean_stress_in_the_plane_GPa": 4.6}, "r²SCAN": {"a_b_c_A": [5.299, 5.08, 5.039]}, "PBEsol": {"a_b_c_A": [5.281, 5.068, 5.022]}, "LDA": {"a_b_c_A": [5.234, 5.027, 4.977]}, "gap_eV": {"r²SCAN+rVV10": 5.23, "r²SCAN": 5.27, "PBEsol": 4.59, "LDA": 4.54, "HSE06": 6.37}, "last_filled_and_first_empty_levels'_shifts_from_the_polar_phase_eV": {"HSE06": [-0.14, 0.1]}}, "non-polar orthorhombic (Pbcn)": {"search": "PET-MAD relaxed 1 start, of which 1 kept this phase, and r²SCAN+rVV10 refined 1.", "r²SCAN+rVV10": {"a_b_c_A": [5.283, 5.069, 5.569], "volume_per_cation_site_A3": 37.28, "by_element": {"Hf": {"coordination": 5.9, "bond_A": 2.1, "bader_charge_e": 2.75}, "O": {"coordination": 3.0, "bond_A": 2.1, "bader_charge_e": -1.37}}, "mean_stress_in_the_plane_GPa": 8.5}, "r²SCAN": {"a_b_c_A": [5.299, 5.08, 5.59]}, "PBEsol": {"a_b_c_A": [5.281, 5.068, 5.571]}, "LDA": {"a_b_c_A": [5.234, 5.027, 5.514]}, "gap_eV": {"r²SCAN+rVV10": 5.13, "r²SCAN": 5.06, "PBEsol": 4.49, "LDA": 4.57, "HSE06": 6.28}, "last_filled_and_first_empty_levels'_shifts_from_the_polar_phase_eV": {"HSE06": [-0.23, -0.08]}}, "best-oriented polar": {"search": "PET-MAD relaxed 2 starts, of which 2 kept this phase, and r²SCAN+rVV10 refined 2.", "r²SCAN+rVV10": {"a_b_c_A": [5.283, 5.069, 4.991], "volume_per_cation_site_A3": 33.41, "by_element": {"Hf": {"coordination": 6.8, "bond_A": 2.136, "bader_charge_e": 2.73}, "O": {"coordination": 3.4, "bond_A": 2.135, "bader_charge_e": -1.37}}, "mean_stress_in_the_plane_GPa": 3.1}, "r²SCAN": {"a_b_c_A": [5.299, 5.08, 5.006]}, "PBEsol": {"a_b_c_A": [5.281, 5.068, 4.99]}, "LDA": {"a_b_c_A": [5.234, 5.027, 4.947]}, "gap_eV": {"r²SCAN+rVV10": 4.96, "r²SCAN": 4.97, "PBEsol": 4.36, "LDA": 4.34, "HSE06": 6.13}, "last_filled_and_first_empty_levels'_shifts_from_the_polar_phase_eV": {"HSE06": [-0.01, -0.02]}}}, "r²SCAN+rVV10_structure_of_the_polar_phase": {"cell_A": [[10.566, 0.0, 0.0], [0.0, 10.138, 0.0], [-0.001, -0.002, 10.027]], "fractional_positions": {"Hf": "0.0161 0.0083 0.0000; 0.0161 0.0083 0.5000; 0.9839 0.2417 0.2500; 0.9839 0.2417 0.7500; 0.0161 0.5083 0.0000; 0.0161 0.5083 0.5000; 0.9839 0.7417 0.2500; 0.9839 0.7417 0.7500; 0.2339 0.0083 0.2500; 0.2339 0.0083 0.7500; 0.2661 0.2417 0.0000; 0.2661 0.2417 0.5000; 0.2339 0.5083 0.2500; 0.2339 0.5083 0.7500; 0.2661 0.7417 0.0000; 0.2661 0.7417 0.5000; 0.5161 0.0083 0.0000; 0.5161 0.0083 0.5000; 0.4839 0.2417 0.2500; 0.4839 0.2417 0.7500; 0.5161 0.5083 0.0000; 0.5161 0.5083 0.5000; 0.4839 0.7417 0.2500; 0.4839 0.7417 0.7500; 0.7339 0.0083 0.2500; 0.7339 0.0083 0.7500; 0.7661 0.2417 0.0000; 0.7661 0.2417 0.5000; 0.7339 0.5083 0.2500; 0.7339 0.5083 0.7500; 0.7661 0.7417 0.0000; 0.7661 0.7417 0.5000", "O": "0.1347 0.1438 0.1249; 0.1153 0.1438 0.3749; 0.1347 0.1438 0.6249; 0.1153 0.1438 0.8749; 0.0664 0.4099 0.1804; 0.1835 0.4099 0.4305; 0.0664 0.4099 0.6804; 0.1835 0.4099 0.9305; 0.1347 0.6438 0.1249; 0.1153 0.6438 0.3749; 0.1347 0.6438 0.6249; 0.1153 0.6438 0.8749; 0.0664 0.9099 0.1804; 0.1835 0.9099 0.4305; 0.0664 0.9099 0.6804; 0.1835 0.9099 0.9305; 0.3847 0.1062 0.1249; 0.3653 0.1062 0.3749; 0.3847 0.1062 0.6249; 0.3653 0.1062 0.8749; 0.3164 0.3401 0.1805; 0.4336 0.3401 0.4304; 0.3165 0.3401 0.6805; 0.4336 0.3401 0.9304; 0.3847 0.6062 0.1249; 0.3653 0.6062 0.3749; 0.3847 0.6062 0.6249; 0.3653 0.6062 0.8749; 0.3164 0.8401 0.1805; 0.4336 0.8401 0.4304; 0.3165 0.8401 0.6805; 0.4336 0.8401 0.9304; 0.6347 0.1438 0.1249; 0.6153 0.1438 0.3749; 0.6347 0.1438 0.6249; 0.6153 0.1438 0.8749; 0.5664 0.4099 0.1804; 0.6835 0.4099 0.4305; 0.5664 0.4099 0.6804; 0.6835 0.4099 0.9305; 0.6347 0.6438 0.1249; 0.6153 0.6438 0.3749; 0.6347 0.6438 0.6249; 0.6153 0.6438 0.8749; 0.5664 0.9099 0.1804; 0.6835 0.9099 0.4305; 0.5664 0.9099 0.6804; 0.6835 0.9099 0.9305; 0.8847 0.1062 0.1249; 0.8653 0.1062 0.3749; 0.8847 0.1062 0.6249; 0.8653 0.1062 0.8749; 0.8165 0.3401 0.1805; 0.9336 0.3401 0.4304; 0.8164 0.3401 0.6805; 0.9336 0.3401 0.9304; 0.8847 0.6062 0.1249; 0.8653 0.6062 0.3749; 0.8847 0.6062 0.6249; 0.8653 0.6062 0.8749; 0.8164 0.8401 0.1805; 0.9336 0.8401 0.4304; 0.8164 0.8401 0.6805; 0.9336 0.8401 0.9304"}}, "run_times": ["one phase's search with PET-MAD, and its r²SCAN+rVV10 relaxations in our DFT code, 5 runs (96 atoms): 79 to 106 s each on 4 vCPUs (AMD EPYC).", "tighter r²SCAN+rVV10 relaxations of the phases in our DFT code, 7 runs (96 atoms): 50 to 141 s each on 8 vCPUs (AMD EPYC, Intel Xeon).", "one phase's r²SCAN+rVV10 relaxations in our DFT code as a clamped film, with starts and steps from PET-MAD, 6 runs (96 atoms): 67 to 405 s each on 4 vCPUs (AMD EPYC).", "r²SCAN+rVV10 single points in our DFT code, with a search for lower electronic states and Bader charges (96 atoms): 1,449 s on 8 vCPUs (AMD EPYC).", "the phases, bands and saddle relaxed again in r²SCAN, in our DFT code, with steps from PET-MAD (96 atoms): 3,337 s on 4 vCPUs (AMD EPYC).", "tighter r²SCAN relaxations of the phases in our DFT code (96 atoms): 299 s on 8 vCPUs (AMD EPYC).", "r²SCAN single points in our DFT code, with a search for lower electronic states (96 atoms): 708 s on 8 vCPUs (AMD EPYC).", "the phases, bands and saddle relaxed again in PBEsol, in our DFT code, with steps from PET-MAD (96 atoms): 1,823 s on 4 vCPUs (AMD EPYC).", "tighter PBEsol relaxations of the phases in our DFT code (96 atoms): 210 s on 8 vCPUs (AMD EPYC).", "PBEsol single points in our DFT code, with a search for lower electronic states (96 atoms): 170 s on 8 vCPUs (AMD EPYC).", "the phases, bands and saddle relaxed again in LDA, in our DFT code, with steps from PET-MAD (96 atoms): 2,768 s on 4 vCPUs (AMD EPYC).", "tighter LDA relaxations of the phases in our DFT code (96 atoms): 196 s on 8 vCPUs (AMD EPYC).", "LDA single points in our DFT code, with a search for lower electronic states (96 atoms): 151 s on 8 vCPUs (AMD EPYC).", "HSE06 single points in our DFT code, with a search for lower electronic states (96 atoms): 84 s on one H200.", "single point with r²SCAN, then the RPA, in our DFT code, 8 runs (12 atoms): 15 to 25 s each on one H200.", "single point with r²SCAN, then GW, in our DFT code (12 atoms): 12 s on one H200."]}